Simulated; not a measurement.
{"formula": "ScInTeO6", "space_group": "P312", "property": "electric field gradients and quadrupole couplings", "method": {"name": "r²SCAN", "program": "dft", "known_error": "In our tests on 74 crystals, 83 quadrupole couplings of various elements lay typically 10% from the measured ones, and within 25% four times in five, though small ones can be far off."}, "notes": ["The gradients are for atoms at rest. Vzz is the tensor's principal value of largest size. A coupling is the size of eQVzz/h, for the isotope's tabulated quadrupole moment Q (Stone, IAEA, INDC(NDS)-0833, 2021).", "Spin–orbit coupling is left out, which can move the gradients at and beside In and Te. In our tests it moved some heavy elements' by next to nothing, and Bi's in Bi₂Se₃ by over half.", "The remaining notes are on the crystal's structure and ground state.", "The gap in r²SCAN is typically 20 to 30% too narrow, by our tests."], "caution": "Some of these results are doubtful; see the notes after them.", "structure": {"cell": {"a": 5.256, "c": 4.543}, "sites": [["Sc", "1a", 0, 0, 0], ["In", "1d", "1/3", "2/3", 0.5], ["Te", "1f", "2/3", "1/3", 0.5], ["O", "6l", 0.3569, 0.031, 0.7371]], "relaxed_in": "r²SCAN", "starting_structure": "a calculated one from the Alexandria database"}, "values": {"sites": {"Sc": {"Vzz_1e21_V_per_m2": -0.047, "asymmetry": 0.0, "isotope": "45Sc", "quadrupole_coupling_size_MHz": 0.252, "highest_NQR_line_MHz": 0.054}, "In": {"Vzz_1e21_V_per_m2": 7.66, "asymmetry": 0.0, "Vzz_axis": "along c", "isotope": "115In", "quadrupole_coupling_size_MHz": 143, "highest_NQR_line_MHz": 23.8}, "Te": {"Vzz_1e21_V_per_m2": 1.81, "asymmetry": 0.0}, "O": {"Vzz_1e21_V_per_m2": 10.8, "asymmetry": 0.89, "isotope": "17O", "quadrupole_coupling_size_MHz": 6.67, "highest_NQR_line_MHz": 1.8}}}, "ground_state": {"method": "r²SCAN", "program": "dft", "energy_above_hull_meV_per_atom": 92, "magnetic_order": "none"}, "notes_on_the_results": {"notes": ["By Löwdin's projections, In's p orbital along the axis of Vzz holds 0.38 electrons, and the two across it 0.42 each on average. These counts move charge from anions to cations, so they compare only between sites with like neighbours, and to about 0.03 electron. In our tests an imbalance of under 0.2 electron followed the gradient poorly.", "Where the asymmetry is near 1, Vzz's sign and axis say little."]}, "run_times": {"this_property": ["r²SCAN single point with electric field gradients (9 atoms, 392 k-points): 11 s on 4 vCPUs (AMD EPYC).", "r²SCAN single point (9 atoms, 392 k-points): 16 s on 4 vCPUs (AMD EPYC).", "Together these used 1.8 vCPU-minutes."]}}